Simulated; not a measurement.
{"formula": "Ta3W", "space_group": "P4/mmm", "property": "phonon-limited electrical resistivity", "method": {"name": "Harmonic phonons and their coupling to the electrons by linear response in PBEsol, with spin–orbit coupling, and then the Boltzmann equation, whose result our own script scales to the converged plasma energy", "program": "dft", "known_error": "In our tests on 16 heavy metals it gave 0.6 to 1.3 times the measured resistivities, and typically 0.85 times."}, "notes": ["Its metals are perfectly ordered here, and a real alloy of them may not be. The resistivity is the ordered model's. Scattering by disorder is left out, and can far outweigh the phonons', so the disordered alloy's may be many times higher.", "The mesh of phonons stands for a supercell 11 Å wide. The electrons' smearing of 0.4 eV, with which the phonons were calculated, can hide a weak charge-density wave. For the sums over the Fermi surface, the phonons and their coupling were interpolated onto a much denser mesh.", "The resistivity that is given without an axis is the inverse of the conductivity's mean over directions, the mean free path is a mean too, and the plasma energy a root mean square.", "The mean free path isn't scaled to the converged plasma energy, and its convergence with the mesh for the Fermi surface wasn't checked. With an eighth of the points on the mesh for the Fermi surface, the resistivity comes out within 1%, and the wire's differs by under 1%. The full mesh's density of states is within 3% of the converged one. The phonons' own mesh wasn't refined.", "In our tests on 19 superconductors, which were without spin–orbit coupling, λ in PBEsol missed the value inferred from experiment by a factor of 1.4 on average.", "It's in PBEsol since we don't run r²SCAN's linear response with spin–orbit coupling."], "caution": "Some of these results are doubtful; see the notes after them.", "values": {"resistivity_300K_microohm_cm": 11, "resistivity_by_axis_300K_microohm_cm": {"a": 11, "c": 10}, "resistivity_rise_300K_percent_per_K": 0.35, "resistivity_77K_microohm_cm": 1.8, "resistivity_of_8nm_wire_along_best_of_three_axes_300K_microohm_cm": 16, "current_weighted_mean_free_path_300K_nm": 5.5, "drude_lifetime_300K_fs": 7.1, "electronic_thermal_conductivity_by_wiedemann_franz_300K_W_per_m_K": 69, "plasma_energy_eV": 8.1, "plasma_energy_by_axis_eV": {"a": 7.9, "c": 8.3}, "root_mean_square_fermi_speed_1e6_m_per_s": 0.63, "states_of_both_spins_at_fermi_level_per_eV_per_atom": 1.07, "electron_phonon_coupling_lambda": 0.64, "transport_electron_phonon_coupling": 0.61, "phonon_energy_below_which_half_of_the_transport_coupling_lies_meV": 15, "phonon_energy_below_which_half_of_the_resistivity_at_77K_lies_meV": 15}, "structure": {"cell": {"a": 4.615, "c": 3.265}, "sites": [["Ta", "1a", 0, 0, 0], ["Ta", "2e", 0, 0.5, 0.5], ["W", "1c", 0.5, 0.5, 0]], "relaxed_in": "r²SCAN", "starting_structure": "a calculated one from the Alexandria database"}, "ground_state": {"method": "r²SCAN", "program": "dft", "energy_above_hull_meV_per_atom": 28, "magnetic_order": "none"}, "notes_on_the_results": {"notes": ["The values aren't for the structure given, but for the one to which it relaxes again in PBEsol without spin–orbit coupling, where its volume is 1.9% smaller.", "In μΩ cm, the resistivity is 1207 times the transport coupling, λ_tr, over the square of the plasma energy in eV, times 0.97 for how fully 300 K excites the phonons, and times 0.97 for the rest: the current favours the states that scatter least, and the bands change within kT of the Fermi level. The rise with temperature and the value at 77 K are by Ziman's formula, which at 77 K lay 10 to 80% above the full Boltzmann equation in our tests.", "The wire is a square one along c, the best of three directions at right angles, whose walls scatter every electron diffusely. Wires in other directions may differ: in our two tests on cubic metals, they gave up to 7% more in NiAl, and about twice as much in ReO₃.", "The remaining notes are on the crystal's structure and ground state.", "The crystal lies 28 meV per atom above another structure of this formula, one from Alexandria in space group Immm."]}, "run_times": {"this_property": ["PBEsol single point (4 atoms, 175 k-points): 3 s on 4 vCPUs (AMD EPYC).", "PBEsol relaxation, 2 runs (4 atoms): 5 s (512 k-points, 4 steps) and 18 s (3,000 k-points, 6 steps) on 4 vCPUs (AMD EPYC).", "PBEsol+SOC DFPT electron–phonon coupling with its ground state, Boltzmann resistivity and Eliashberg equations (4 atoms, 432 k-points, 16-point q-mesh, 8,192-point fine k- and q-mesh): 8.2 min on 60 vCPUs (AMD EPYC).", "Together these used 8.2 vCPU-hours."]}}